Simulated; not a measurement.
{"formula": "Sr2Zn5Ga", "space_group": "Cmcm", "property": "electric field gradients and quadrupole couplings", "method": {"name": "r²SCAN", "program": "dft", "known_error": "In our tests on 74 crystals, 83 quadrupole couplings of various elements lay typically 10% from the measured ones, and within 25% four times in five, though small ones can be far off."}, "notes": ["The gradients are for atoms at rest. Vzz is the tensor's principal value of largest size. A coupling is the size of eQVzz/h, for the isotope's tabulated quadrupole moment Q (Stone, IAEA, INDC(NDS)-0833, 2021). A site's number counts its element's sites in the structure's order."], "values": {"sites": {"Sr1": {"Vzz_1e21_V_per_m2": -4.04, "asymmetry": 0.53, "isotope": "87Sr", "quadrupole_coupling_size_MHz": 29.8, "highest_NQR_line_MHz": 4.85}, "Sr2": {"Vzz_1e21_V_per_m2": -1.65, "asymmetry": 0.7, "isotope": "87Sr", "quadrupole_coupling_size_MHz": 12.2, "highest_NQR_line_MHz": 1.95}, "Zn1": {"Vzz_1e21_V_per_m2": 3.15, "asymmetry": 0.09, "isotope": "67Zn", "quadrupole_coupling_size_MHz": 9.29, "highest_NQR_line_MHz": 2.78}, "Zn2": {"Vzz_1e21_V_per_m2": 3.75, "asymmetry": 0.52, "isotope": "67Zn", "quadrupole_coupling_size_MHz": 11.1, "highest_NQR_line_MHz": 3.17}, "Zn3": {"Vzz_1e21_V_per_m2": 4.22, "asymmetry": 0.23, "isotope": "67Zn", "quadrupole_coupling_size_MHz": 12.4, "highest_NQR_line_MHz": 3.69}, "Ga": {"Vzz_1e21_V_per_m2": 4.53, "asymmetry": 0.21, "Vzz_axis": "along a", "isotope": "69Ga", "quadrupole_coupling_size_MHz": 18.7, "highest_NQR_line_MHz": 9.44}}}, "structure": {"cell": {"a": 4.543, "b": 16.614, "c": 9.126}, "sites": [["Sr", "4a", 0, 0, 0], ["Sr", "4c", 0, 0.2063, 0.25], ["Zn", "4c", 0, 0.4049, 0.25], ["Zn", "8f", 0, 0.1821, 0.6097], ["Zn", "8f", 0, 0.3485, 0.5151], ["Ga", "4c", 0, 0.5628, 0.25]], "relaxed_in": "r²SCAN", "starting_structure": "a calculated one from the Alexandria database"}, "ground_state": {"method": "r²SCAN", "program": "dft", "energy_above_hull_meV_per_atom": 44, "magnetic_order": "none"}, "notes_on_the_results": {"notes": ["By Löwdin's projections, Ga's p orbital along the axis of Vzz holds 0.89 electrons, and the two across it 1.01 each on average. These counts move charge from anions to cations, so they compare only between sites with like neighbours, and to about 0.03 electron. In our tests an imbalance of under 0.2 electron followed the gradient poorly.", "At Sr1, Sr2, Zn1, Zn2 and Zn3, a coarser mesh of k-points may change the gradient by up to a quarter, or by 0.04 × 10²¹ V/m² where it is small."]}, "run_times": {"this_property": ["r²SCAN single point with electric field gradients, 2 runs (16 atoms): 20 s (270 k-points) and 29 s (600 k-points) on 16 vCPUs (AMD EPYC).", "r²SCAN single point (16 atoms, 270 k-points): 24 s on 16 vCPUs (AMD EPYC).", "Together these used 19 vCPU-minutes."]}}